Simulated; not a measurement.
{"step": "Si2H6* + F* → SiH3SiH2* + HF*", "covered_by": "F*, 8 in the cell, or 5.1 a nm²", "face": "PtSi(011)", "about": "Part of a network of reactions for the thermal atomic layer deposition of PtSi on itself. The slab was cut from the crystal at rev-vdW-DF2's lattice (a = 5.657, b = 3.626, c = 5.967 Å), and is 8.2 Å thick, with its lowest 50% of atoms held and Si outermost. In rev-vdW-DF2 it had the lowest surface energy of 37 endings of 9 low-index faces that aren't polar, each in its smallest cell, at chemical potentials midway between those of the film's equilibria with its two neighbouring solids. In rev-vdW-DF2's tests of this slab with Cl, CO and an adatom, a finer k-mesh than the energies' moved an energy of adsorption by up to 0.02 eV (1.4%), and more held layers by 0.11 eV (9.7%), where the percentages are of those energies' mean size.", "method": "Plane-wave PAW DFT in our DFT code. rev-vdW-DF2 made the structures and vibrations, from starts that learned potentials proposed, and r²SCAN+rVV10, optB88-vdW and RPBE are single points on those structures. optB88-vdW is close kin to rev-vdW-DF2, so their agreement shows little. RPBE has no dispersion, so it binds large fragments too weakly, to the slab and to each other. A star marks what is adsorbed. Energies are electronic, with no zero-point energy unless they say so. PET-MAD ran with D3 dispersion. The slab is Pt48Si48, with its lowest 48 atoms held, in a cell of 1.58 nm² by 27.5 Å, with a dipole correction. Its k-mesh is 2×2 shifted for structures and 2×2 shifted for energies, which are extrapolated from a Gaussian smearing of 0.2 eV. Each energy had a search for lower electronic states. rev-vdW-DF2's also tested for a magnet, and the other methods have spin only where it found one. In a bond or a structure the slab's atoms are marked (s) and the layer's (l), and z is from the slab's highest atom under the layer alone. Atoms count as bonded within 1.22 times the sum of their covalent radii plus 0.1 Å, and hollows of different stacking aren't told apart. Wavenumbers are with the slab held still, so by the reduced mass the stretch of a bond to one of its atoms is too low, by up to about half where that atom is much the lighter. The layer is held still too, so the stretch of a heavy atom's bond to one of its light atoms can be several times too low. The layer's copies are spectators, and whatever the equation names is added to them. Every structure has that same count, which stay whole on the slab but are arranged anew, and its energy is taken against the layer alone, as its own search arranged it, which needn't be the lowest way. What is added can squeeze the spectators into the rest of a small cell, which can cost more than on a wide face at this coverage. Only a metal atom that is added, bare or in a complex, may bond to spectators, and not if one of its ligands is their like. Any other bond to one counts as another species, and so as another step. Whether such a layer would form, or last at a process's temperature, isn't tested here. Each reactant and product is at its lowest found, in a cell of its own with the whole layer. But Si2H6* was sought by landing the free molecule, so a lower form may lie behind a barrier. A path may pass through such a form, and the values still count from the given one.", "the_layer_alone_in_rev-vdW-DF2": {"copies_by_their_bonds": {"F to 1 Si": 8}}, "search": "The learned potential PET-MAD began 18 scans and 40 guesses with the bonds half made, tried tops in 112 further arrangements of the spectators, and refined the lowest. DFT tried 1 of its lowest paths, and a lower one may exist. Moves between sites, of the spectators too, are taken to be faster than the step.", "known_errors": ["Against 15 barriers of small molecules on Ru, Rh, Ir and NiAl, derived from measurements (three are those of functionals that match molecular beams, one of them RPBE), the mean absolute error was 0.41 eV (46% of the mean size) in rev-vdW-DF2, 0.50 (55%) in r²SCAN+rVV10, 0.35 (39%) in optB88-vdW and 0.16 (18%) in RPBE. On average rev-vdW-DF2 put the 7 from the gas 0.56 eV (77%) too low, the 5 splittings on the surface 0.29 eV (31%) too low and the 3 recombinations 0.28 eV (22%) too high. In rev-vdW-DF2, 29 differences between them of over 0.2 eV (0.87 on average) were 58% off, and 86% had the right sign. So rev-vdW-DF2 missed our pass mark (0.2 eV and 25%, with differences under 50% off and 85% right in sign). RPBE met it. Trends between faces are barely tested. No measured case had a halogen, a precursor or a large ligand, or was on Mo or a silicide.", "That check is of clean faces. Among spectators only two values were checked, water's binding among O on Ru and CO's barrier to burning among O on Rh (with 0.44 of a layer, against the measured 0.5), and the mean absolute error was 0.18 eV (20% of the mean size) in rev-vdW-DF2, 0.33 (37%) in r²SCAN+rVV10, 0.18 (21%) in optB88-vdW and 0.27 (30%) in RPBE. These are too few for a pass.", "A lower arrangement may exist. A fragment that is no step's reactant has seldom had such a start.", "It found one for 1 of the 2 that had none.", "In 14 random cases with no spin in the narrower cells, VASP's r²SCAN+rVV10 gave the saddles' heights over their two ends within 0.008 eV of this program's on average (1.0% of their mean size), and 0.04 eV at worst."], "outcome": "On the lowest proposed path DFT couldn't converge this step's saddle, so the barrier is only an estimate, which may be too high or too low. The top is no stationary point: DFT relaxed it with its reacting coordinates held where PET-MAD's path was highest, and with springs on any other bond within the adsorbate that was about to part. ", "reaction_energy_eV": {"covered": {"rev-vdW-DF2": 0.54, "r²SCAN+rVV10": 0.6, "optB88-vdW": 0.73, "RPBE": 0.45, "range": "0.28 eV, 48% of their mean size (0.19 eV without RPBE)", "signs": "agree"}, "clean": {"rev-vdW-DF2": 0.81, "r²SCAN+rVV10": 0.88, "optB88-vdW": 0.9, "RPBE": 0.8}}, "in_rev-vdW-DF2": {"apart": {"Si2H6*": "no bond to the slab", "F*": "F to 1 Si", "HF*": "it lies clear of the slab", "SiH3SiH2*": "Si to 1 Pt"}, "at_the_top": {"bonds_to_the_slab_Å": {"Si1–Pt(s)": [2.49], "H4–Pt(s)": [1.77], "H6–Pt(s)": [1.91], "F9–Si(s)": [1.75]}, "own_bonds_Å": {"Si1–H2": 1.49, "Si1–H3": 1.5, "Si1–Si5": 2.37, "Si5–H6": 1.58, "Si5–H7": 1.49, "Si5–H8": 1.49, "H4–F9": 1.23}, "bader_charge_e": -0.04, "bader_charges_e": {"Si1": 1.65, "H2": -0.62, "H3": -0.62, "H4": 0.37, "Si5": 1.73, "H6": -0.52, "H7": -0.61, "H8": -0.61, "F9": -0.79}, "work_function_eV": {"the_layer_alone": 6.17, "with_it": 5.81}, "wavenumbers_cm-1": "362i 77 126 160 186 193 248 255 332 392 410 429 493 508 631 651 737 779 807 901 924 966 1704 2136 2164 2184 2208", "to_the_nearest_spectators_Å": ["H2–F(l) 2.25", "F9–F(l) 2.46", "Si1–F(l) 2.94"]}}, "notes": ["The clean face's top is no saddle."], "doubts": ["Some of these results are doubtful; see the notes after them."], "notes_on_the_results": {"doubts": ["On PET-MAD 10 of 56 starts of Si2H6* broke up, so it may split where it reaches the slab, as most of those starts put it in a ready hole in the layer. Its state is only the lowest that stayed whole.", "F*, with the layer, moves an atom of the slab by about 1.75 Å, so it doesn't simply lie on the face as that was cut.", "The top, with the layer, moves an atom of the slab by about 0.87 Å, so it doesn't simply lie on the face as that was cut."]}, "run_times": ["a search for a fragment's layers with the learned potential PET-MAD (120 atoms): 4,439 s on 16 vCPUs (AMD EPYC).", "anneals by molecular dynamics, and relaxations with a learned potential, and not DFT (104 atoms): 102 s on one shared H100.", "relaxations with a learned potential, and not DFT (104 atoms): 1 s on one shared H100.", "rev-vdW-DF2 relaxation of a slab in our DFT code, 3 runs (104 atoms): 104 to 245 s each on 16 vCPUs (AMD EPYC, Intel Xeon).", "rev-vdW-DF2 single point on a slab in our DFT code, with a search for lower electronic states, 4 runs (104 to 113 atoms): 37 to 570 s each on 16 vCPUs (AMD EPYC, Intel Xeon).", "a search for a fragment's poses with the learned potential PET-MAD (104 atoms): 205 s on 16 vCPUs (AMD EPYC).", "a search for a step's saddles with the learned potential PET-MAD, 2 runs (105 to 113 atoms): 2,946 to 5,308 s each on 16 vCPUs (Intel Xeon).", "a search for a fragment's poses among spectators with the learned potential PET-MAD (112 atoms): 977 s on 16 vCPUs (Intel Xeon).", "rev-vdW-DF2 search for a saddle and its ends in our DFT code, with the learned potential PET-MAD choosing the steps (113 atoms): 11,406 s on 16 vCPUs (Intel Xeon).", "r²SCAN+rVV10 single point on a slab in our DFT code, with a search for lower electronic states, 2 runs (104 to 113 atoms): 185 to 668 s each on 16 vCPUs (AMD EPYC, Intel Xeon).", "optB88-vdW single point on a slab in our DFT code, with a search for lower electronic states, 2 runs (104 to 113 atoms): 48 to 50 s each on 16 vCPUs (AMD EPYC).", "RPBE single point on a slab in our DFT code, with a search for lower electronic states, 2 runs (104 to 113 atoms): 48 to 63 s each on 16 vCPUs (Intel Xeon).", "rev-vdW-DF2 force constants of an adsorbate by finite differences in our DFT code, 2 runs (113 atoms): 604 to 1,019 s each on 16 vCPUs (AMD EPYC, Intel Xeon)."]}